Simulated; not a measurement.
{"formula": "BaFe2O4", "space_group": "P6_322", "property": "band gap", "method": {"name": "HSE06, without phonons or spin–orbit coupling", "program": "dft", "known_error": "In our tests on 44 magnetic insulators of 3d metals, HSE06 missed the measured gap, mostly an edge of absorption, by 0.7 eV on average, and was usually too wide."}, "notes": ["Excitations within a partly filled d shell can absorb light far below this gap.", "The remaining notes are on the crystal's structure and ground state.", "r²SCAN+U can choose the wrong magnetic order, or give one to a crystal that really has none."], "caution": "The crystal's structure or ground state is in some doubt; see the notes after the results.", "values": {"band_gap_eV": 4.6, "gap_type": "indirect", "valence_top_at": "K", "conduction_bottom_at": "Γ", "least_direct_gap_eV": 4.81, "least_direct_gap_at": "K", "sizes_of_the_largest_moments_within_atomic_spheres_μB": {"Fe": 3.68}}, "measured": ["Measured on BaFe2O4 (gamma, stuffed tridymite, orthorhombic Cmc2_1, Cmc21): ordered moment 3.74 μB (for Fe, 300 K, neutron powder diffraction)."], "structure": {"cell": {"a": 5.399, "c": 9.04}, "sites": [["Ba", "2b", 0, 0, 0.25], ["Fe", "4f", "1/3", "2/3", 0.0469], ["O", "2c", "1/3", "2/3", 0.25], ["O", "6g", 0.328, 0, 0]], "relaxed_in": "r²SCAN+U (U = 2.5 eV on Fe)", "starting_structure": "a calculated one from the Materials Project"}, "ground_state": {"method": "r²SCAN+U", "program": "dft", "energy_above_hull_meV_per_atom": 31, "band_gap_eV": 3.61, "magnetic_order": "antiferromagnetic"}, "notes_on_the_results": {"notes": ["The remaining notes are on the crystal's structure and ground state.", "The crystal lies 31 meV per atom above another structure of this formula, one from the Materials Project in space group Cmc2_1."]}, "run_times": {"this_property": ["HSE06 single point with band energies (14 atoms, 32 k-points, bands at 4 k-points, spin-polarised): 70 s on 16 vCPUs (AMD EPYC)."]}}